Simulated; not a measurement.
{"formula": "Sr6Au(CN2)2N3", "space_group": "P2_12_12", "property": "spin–orbit splittings at the band edges", "method": {"name": "r²SCAN with spin–orbit coupling", "program": "dft", "known_error": "In our tests on 11 semiconductors with no atom heavier than tellurium, r²SCAN's split-off energies were typically 5% under the measured ones (in Carrier and Wei, arXiv:cond-mat/0403409), while its gaps are usually too narrow, and its spin splittings have had only one test against measurement (Sakano et al., arXiv:1205.3005)."}, "notes": ["The bands, and so the gap, were made self-consistent with spin–orbit coupling, with no atom moved.", "Coordinates of k are in the reciprocal axes of the conventional cell.", "The remaining notes are on the crystal's structure and ground state.", "The gap in r²SCAN is typically 20 to 30% too narrow, by our tests."], "values": {"r²SCAN_gap_without_the_coupling_eV": 1.27, "r²SCAN_gap_with_the_coupling_eV": 1.2, "valence_top_at": "near k = (0.17, 0, 0)", "conduction_bottom_at": "zone-boundary point k = (0, 0, 0.5)", "valence_spin_splitting_meV": 6, "valence_spin_splitting_coefficient_α_eV_Å": "under 0.05", "conduction_spin_splitting_meV": 0, "conduction_spin_splitting_coefficient_α_eV_Å": 0.05}, "structure": {"cell": {"a": 10.068, "b": 14.694, "c": 3.837}, "sites": [["Sr", "4c", 0.0675, 0.3897, 0.4634], ["Sr", "4c", 0.1094, 0.8296, 0.984], ["Sr", "4c", 0.2414, 0.5523, 0.9587], ["Au", "2a", 0, 0, 0.5144], ["C", "4c", 0.2216, 0.2136, 0.661], ["N", "2b", 0, 0.5, 0.9547], ["N", "4c", 0.1253, 0.2377, 0.8349], ["N", "4c", 0.1746, 0.6899, 0.4848], ["N", "4c", 0.1874, 0.9375, 0.5153]], "relaxed_in": "r²SCAN", "starting_structure": "a guess, made by putting other elements into another crystal's structure, and relaxing or resizing it with learned potentials"}, "ground_state": {"method": "r²SCAN", "program": "dft", "energy_above_hull_meV_per_atom": 0, "magnetic_order": "none"}, "notes_on_the_results": {"notes": ["Without the coupling, neither edge is a threefold level that lies clear of the other bands, so no split-off energy is given.", "Spins at the valence edge: the band's two branches lie 5.8 meV apart. The edge lies 0.104 Å⁻¹ from Γ, where time reversal makes them meet, and under 1 meV higher than the band there. Near Γ they have no splitting that is linear in k, or one with a coefficient under 0.05 eV Å. The fit gives about 0.028, which is too small to be resolved here.", "Spins at the conduction edge: the band's two branches lie within 1 meV of each other. Near the zone-boundary point k = (0, 0, 0.5) they part by 2αk, with a linear coefficient α of 0.05 eV Å along [1 0 0], under 0.05 along [0 1 0], and next to nothing at right angles to both. The spins point towards the point or away from it, in a radial pattern, one way where k lies along [0 1 0] and the other way where it lies across that. Their component along any one axis makes up at most 85% of their squared length, with each direction of k weighted by its splitting squared. Rashba's pattern makes up 0% of the spins' squared length, with the same weights."]}, "run_times": {"this_property": ["r²SCAN+SOC single point with band energies (32 atoms, 20 k-points, with a search for the band edges over many further k-points): 3.3 min on 16 vCPUs (AMD EPYC)."]}}